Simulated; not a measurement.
{"formula": "Au2Bi3", "space_group": "C2/c", "property": "optical response and colour of a metal", "method": {"name": "r²SCAN+rVV10", "program": "dft", "known_error": "In our tests on 21 metals, its reflectance near 633 nm missed the measured one by 4 percentage points in the median, but by 19 to 28 in copper, TiN and AuAl₂, and in an earlier test by 38 in VN."}, "notes": ["The spectrum is that of independent particles, without local fields or spin–orbit coupling. The free electrons' damping isn't calculated, but taken as 0.1 eV. The transitions between bands are smeared by 0.1 eV, and their lifetimes, which would smooth peaks and dips, are left out.", "A reflectance is a flat surface's at normal incidence, and the colour is that of its mirror reflection in daylight. They and ε are means over polarisations. The film is free-standing and has that mean ε, and the sunlight is AM1.5G. The sphere is far smaller than the wavelength, and a value for a range is a mean over photon energy.", "r²SCAN+rVV10 puts the filled d bands of Au too high, so any transitions from them begin too low, in a true metal by some tenths of an eV.", "The lowest plasmon is taken as the first energy at which ε₁ rises through zero with an ε₂ under 2, or under 5 if that zero is sharp. The strongest peak of energy loss can lie far higher. Over 8 eV ε₁ often grazes zero, so the plasmon can be many eV wide, and another zero could have counted. Its energy hasn't been tested against measurement."], "structure": {"cell": {"a": 11.404, "b": 7.915, "c": 7.07, "beta": 120.31}, "sites": [["Au", "8f", 0.0842, 0.2461, 0.1467], ["Bi", "4e", 0, 0.5763, 0.25], ["Bi", "8f", 0.1766, 0.0623, 0.5676]], "relaxed_in": "r²SCAN+rVV10", "starting_structure": "a calculated one from the Alexandria database"}, "values": {"unscreened_plasma_energy_of_free_electrons_eV": 4.78, "least_unscreened_plasma_energy_over_polarisations_eV": 4.39, "polarisation_of_plasmon_and_onset": "in the direction in which the crystal conducts best", "lowest_plasmon_eV": 10.67, "interband_onset_eV": null, "reflectance_percent": {"450 nm": 69, "550 nm": 74, "633 nm": 77, "650 nm": 77}, "permittivity_at_633_nm": {"ε1": -21, "ε2": 20}, "interband_ε2": {"0.5 eV": 143, "0.75 eV": 101, "1 eV": 73, "1.25 eV": 50, "1.5 eV": 35, "2 eV": 19, "3 eV": 10, "5 eV": 4.5}, "plasmonic_quality_−ε1/ε2_at_633_nm": 1.1, "colour_CIELAB": {"L*": 89, "a*": 1, "b*": 4, "C*": 4}, "sunlight_absorbed_by_an_opaque_piece_percent": 24, "daylight_through_a_10_nm_film_percent": 21, "width_of_hyperbolic_range_eV": 0.0, "absorption_of_a_small_sphere_in_water_um2_per_um3": {"400 to 700 nm": 13, "700 to 1350 nm": 2.3}, "mean_interband_ε2_from_800_to_2500_nm": 77}, "ground_state": {"method": "r²SCAN+rVV10", "program": "dft", "energy_above_hull_meV_per_atom": 60, "magnetic_order": "none"}, "notes_on_the_results": {"notes": ["The free electrons' plasma energy is 4.78 eV (5.4 at 48° from c, 4.5 at 18° from a and 4.4 along b). The plasmon is given for light polarised in the direction in which the crystal conducts best. With the transitions between bands, the lowest plasmon lies at 10.67 eV, where that polarisation's ε₁ rises through zero and ε₂, with the free electrons' part, is 1.2.", "For light polarised in the direction in which the crystal conducts best, the ε₂ of the transitions between bands is already over 1 at 0.3 eV, the lowest energy that is looked at, so no onset is given. A clear window, in which it stays under 1 just above the plasmon, is looked for only where the plasmon lies under 5 eV.", "At 633 nm, depending on the polarisation, the reflectance runs from 73 to 80%, a contrast of 6 points by the unrounded values.", "The absorption of a small sphere of it in water has no strong, clear peak between 0.5 and 5 eV, but rises to 118 μm² per μm³ by 5 eV. The sphere's plasmon needs ε₁ near −3.5 and a small ε₂.", "The remaining notes are on the crystal's structure and ground state.", "Another structure of this formula, one from Alexandria in space group P2_1/m, lies 18 meV per atom below the crystal."]}, "run_times": {"this_property": ["r²SCAN+rVV10 single point with independent-particle optics (10 atoms, 240 k-points, 120-point k-mesh for the optics, 160 bands, k·p interpolation between the k-points): 85 s on 16 vCPUs (Intel Xeon)."]}}